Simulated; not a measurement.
{"formula": "NaAg2SnCl8", "space_group": "P2/m", "property": "band gap", "method": {"name": "HSE06, without phonons or spin–orbit coupling, but for the values that name the coupling", "program": "dft", "known_error": "We have no test on such magnets, and in our tests on 44 magnetic insulators of 3d metals HSE06 missed the measured gap by 0.7 eV on average."}, "notes": ["Whether the gap is direct is judged in the zone of the magnetic cell, which is twice as large as the crystal's primitive cell and folds its bands.", "That is with the moments along c, and is only an estimate, since a magnet's band edges may be other states in the two methods.", "The remaining notes are on the crystal's structure and ground state.", "r²SCAN+rVV10 can choose the wrong magnetic order, or give one to a crystal that really has none."], "caution": "The crystal's structure or ground state is in some doubt; see the notes after the results.", "values": {"band_gap_eV": 0.37, "gap_type": "indirect", "least_direct_gap_eV": 0.5, "band_gap_with_spin_orbit_eV": 0.37, "sizes_of_the_largest_moments_within_atomic_spheres_μB": {"Ag": 0.21, "Cl": 0.16}}, "structure": {"cell": {"a": 6.031, "b": 7.757, "c": 6.354, "beta": 95.45}, "sites": [["Na", "1a", 0, 0, 0], ["Ag", "2l", 0.5, 0.2403, 0.5], ["Sn", "1b", 0, 0.5, 0], ["Cl", "2m", 0.2478, 0, 0.3687], ["Cl", "2n", 0.2619, 0.5, 0.3413], ["Cl", "4o", 0.225, 0.2786, 0.8553]], "relaxed_in": "r²SCAN+rVV10", "starting_structure": "a calculated one from the Alexandria database"}, "ground_state": {"method": "r²SCAN+rVV10", "program": "dft", "energy_above_hull_meV_per_atom": 41, "band_gap_eV": 0.18, "band_gap_with_spin_orbit_eV": 0.18, "magnetic_order": "antiferromagnetic", "kind_of_order_is_decided_in_this_method": false}, "notes_on_the_results": {"notes": ["Spin–orbit coupling doesn't change the gap in r²SCAN+rVV10 on this structure, and so is taken not to change HSE06's.", "The coupling changes the ground state's gap by at most a third, and on average narrows its direct gaps by under a third of the least one, so the bands are taken not to be inverted by it.", "The remaining notes are on the crystal's structure and ground state.", "The crystal's strongest bonds, judged by their lengths, formed layers before its relaxation, and now form a three-dimensional network.", "The magnetic order is undecided, since the lowest states are too close to rank with confidence."]}, "run_times": {"this_property": ["HSE06 single point with band energies, 2 runs (24 atoms, 18 k-points, spin-polarised): 66 s (bands at 9 k-points) and 97 s (bands at 11 k-points) on 32 vCPUs (Intel Xeon).", "PBEsol+U single point (24 atoms, 4 k-points, spin-polarised): 12 s on 4 vCPUs (Intel Xeon).", "HSE06 single point (24 atoms, 18 k-points, spin-polarised): 52 s on 32 vCPUs (Intel Xeon).", "Together these used 1.9 vCPU-hours."]}}